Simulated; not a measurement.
{"formula": "FeNi6Rh2", "space_group": "C2/m", "property": "plasma frequency and Fermi velocity", "method": {"name": "r²SCAN", "program": "The DFT code and BoltzTraP2 26.3.1", "known_error": "In our tests on 28 metals, its plasma frequencies missed the measured ones by 13% in the median and were mostly too high, most of all in the magnets Fe and FeSn, at 1.7 and 2.6 times the measured."}, "notes": ["BoltzTraP2 interpolated the bands from 1513 irreducible k-points. The sums over the Fermi surface are at 300 K, without spin–orbit coupling. The plasma frequency is Drude's, unscreened. All electrons are taken to have one mean free path λ, which isn't calculated. Correlations that make electrons heavier are left out.", "These are the figures of the magnetic order that is given, and can change much with that order.", "The remaining notes are on the crystal's structure and ground state.", "r²SCAN puts the magnetic metals Cr, Fe and Co too low in energy beside many of their compounds, so one that has been made can seem unstable, most of all where that element is among its competing phases.", "A non-collinear magnetic order, of which none was calculated, may be lower.", "r²SCAN can give a metal moments that are too large, or that the real one lacks, and can choose the wrong order."], "caution": "The crystal's structure or ground state is in some doubt; see the notes after the results.", "values": {"plasma_frequency_eV": 4.75, "rms_fermi_velocity_1e5_m_per_s": 3.38, "resistivity_times_mean_free_path_1e-16_ohm_m2": 9.89, "lowest_plasma_frequency_eV": 4.41, "highest_plasma_frequency_eV": 4.93, "resistivity_times_mean_free_path_along_best_axis_1e-16_ohm_m2": 9.54, "resistivity_times_mean_free_path_along_worst_axis_1e-16_ohm_m2": 10.3, "spin_polarisation_of_current_percent": 52}, "structure": {"cell": {"a": 10.847, "b": 3.559, "c": 5.695, "beta": 108.68}, "sites": [["Fe", "2a", 0, 0, 0], ["Ni", "4i", 0.1158, 0, 0.6748], ["Ni", "4i", 0.2239, 0, 0.3303], ["Ni", "4i", 0.33, 0, 0.0016], ["Rh", "4i", 0.4416, 0, 0.6681]], "relaxed_in": "r²SCAN", "starting_structure": "a calculated one from the Alexandria database"}, "ground_state": {"method": "r²SCAN", "program": "dft", "energy_above_hull_meV_per_atom": 21, "magnetic_order": "ferromagnetic"}, "notes_on_the_results": {"notes": ["The plasma frequency is 4.93 eV along b, 4.90 at 6° from the normal to the bc plane and 4.41 at 6° from c, with a root mean square of 4.75.", "The resistivity times λ is 9.54 × 10⁻¹⁶ Ω m² along b, 9.84 at 14° from the normal to the bc plane and 10.3 at 14° from c, with a harmonic mean of 9.89.", "The mean plasma frequency is 4.15 eV for the majority spin and 2.32 eV for the minority spin, which add in squares. In these sums the two spins have 0.15 and 0.73 states per eV and atom, with root-mean-square velocities of 7.15 and 1.81 × 10⁵ m/s. With one relaxation time, the current's spin polarisation is 52%, in favour of the majority spin.", "The remaining notes are on the crystal's structure and ground state.", "The ground state leaves out spin–orbit coupling, which is strong on Rh, and can change or remove the moments, and with them the order and any gap."]}, "run_times": {"this_property": ["r²SCAN single point with band energies, 9 runs (9 atoms, 972 k-points, spin-polarised): from 26 s (bands at 378 k-points) to 51 s (bands at 320 k-points) on 16 vCPUs, summing to 5.8 min.", "BoltzTraP2, band interpolation and Boltzmann transport, 3 runs (9 atoms): from 28 s (19 bands, 218 irreducible k-points) to 45 s (20 bands, 1,513 irreducible k-points) on 4 vCPUs (AMD EPYC), summing to 1.8 min.", "Together these used 99 vCPU-minutes."]}}